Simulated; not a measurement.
{"formula": "Hf7ZrO16", "space_group": "P-1", "property": "Seebeck coefficient against doping and temperature", "of": {"carriers": "holes"}, "method": {"name": "Boltzmann equation at a constant relaxation time, on HSE06's bands without spin–orbit coupling, as our own script fitted them to its levels and r²SCAN's", "program": "The DFT code and BoltzTraP2 26.3.1", "known_error": "In our only tests with gaps over 1 eV in r²SCAN, on three oxides and TiCoSb, whose gaps reach 2.2 eV, it fell short of all 14 measured coefficients, typically by a third. Those tests were with spin–orbit coupling."}, "notes": ["BoltzTraP2 interpolated the bands from 332 k-points that symmetry leaves distinct, and misses further points near the edges by about 4 meV.", "Each mass is that of one parabolic band with as many holes and the same conductivity or Seebeck coefficient.", "While one sign of carrier conducts, the coefficient depends on how the relaxation time changes with energy, and not on its length. The second set of values has scattering in proportion to the density of states, which in doped crystals missed measurements by more, nearly always falling short, and sometimes had the wrong sign.", "The highest power factor is sought among the dopings of 10¹⁷ to 10²¹ per cm³ that give the coefficient the carriers' own sign, and leave the Fermi level within 0.5 eV of the gap.", "Doping only moves the Fermi level in the static crystal's bands, which is crude at 10²¹ per cm³. Phonon drag and polarons are left out, and whether the crystal can be so doped or so heated isn't calculated.", "The remaining notes are on the crystal's structure and ground state.", "The gap in r²SCAN is typically 20 to 30% too narrow, by our tests."], "caution": "Some of these results are doubtful; see the notes after them.", "structure": {"cell": {"a": 8.501, "b": 8.502, "c": 9.49, "alpha": 110.88, "beta": 108.04, "gamma": 104.81}, "sites": [["Hf", "2i", 0.1248, 0.1172, 0.284], ["Hf", "2i", 0.1249, 0.6171, 0.784], ["Hf", "2i", 0.1667, 0.4087, 0.0337], ["Hf", "2i", 0.166, 0.9085, 0.5341], ["Hf", "2i", 0.3331, 0.091, 0.9659], ["Hf", "2i", 0.3327, 0.59, 0.4655], ["Hf", "2i", 0.375, 0.3833, 0.7161], ["Zr", "2i", 0.3758, 0.8832, 0.2169], ["O", "2i", 0.0886, 0.1317, 0.887], ["O", "2i", 0.0887, 0.6315, 0.387], ["O", "2i", 0.1094, 0.6458, 0.0139], ["O", "2i", 0.1103, 0.1475, 0.5154], ["O", "2i", 0.1317, 0.345, 0.2349], ["O", "2i", 0.1318, 0.8452, 0.7348], ["O", "2i", 0.2442, 0.9525, 0.3635], ["O", "2i", 0.2447, 0.4518, 0.8629], ["O", "2i", 0.2551, 0.0494, 0.1371], ["O", "2i", 0.2552, 0.5479, 0.637], ["O", "2i", 0.3667, 0.1546, 0.7648], ["O", "2i", 0.3678, 0.6529, 0.2649], ["O", "2i", 0.3896, 0.3528, 0.4847], ["O", "2i", 0.3895, 0.8528, 0.9837], ["O", "2i", 0.4098, 0.8668, 0.612], ["O", "2i", 0.4113, 0.368, 0.1122]], "relaxed_in": "r²SCAN", "starting_structure": "an ordered model of a disordered alloy, made by putting other elements into a structure from the Materials Project or the Crystallography Open Database and relaxing it with the learned potential PET-OMat"}, "values": {"net_doping_per_cm3": [1e+18, 1e+19, 1e+20, 1e+21], "seebeck_coefficient_microvolt_per_K": {"300 K": [673, 475, 281, 96], "600 K": [738, 540, 342, 144], "900 K": [771, 573, 375, 177]}, "seebeck_coefficient_with_scattering_by_density_of_states_microvolt_per_K": {"300 K": [612, 415, 230, 95], "600 K": [714, 515, 320, 133], "900 K": [748, 550, 352, 154]}, "seebeck_coefficient_by_axis_microvolt_per_K": {"best conducting": {"300 K": [685, 487, 292, 107], "600 K": [740, 541, 342, 137], "900 K": [760, 562, 362, 158]}, "second": {"300 K": [664, 466, 271, 77], "600 K": [733, 534, 336, 147], "900 K": [774, 576, 378, 184]}, "third": {"300 K": [615, 417, 223, 69], "600 K": [760, 563, 370, 231], "900 K": [868, 670, 474, 293]}}, "conductivity_over_relaxation_time_1e18_per_ohm_m_s": {"300 K": [0.011, 0.11, 1.1, 11], "600 K": [0.011, 0.11, 1.1, 10], "900 K": [0.0097, 0.097, 0.97, 9.1]}, "conductivity_over_relaxation_time_by_axis_1e18_per_ohm_m_s": {"best conducting": {"300 K": [0.019, 0.19, 2.0, 21], "600 K": [0.019, 0.19, 1.9, 19], "900 K": [0.017, 0.17, 1.7, 16]}, "second": {"300 K": [0.013, 0.13, 1.3, 11], "600 K": [0.011, 0.11, 1.1, 10], "900 K": [0.01, 0.1, 1.0, 9.6]}, "third": {"300 K": [0.002, 0.02, 0.18, 1.0], "600 K": [0.0014, 0.014, 0.14, 1.3], "900 K": [0.0018, 0.018, 0.18, 1.9]}}, "fermi_level_below_the_valence_band_top_eV": {"300 K": [-0.13, -0.07, -0.01, 0.09], "600 K": [-0.32, -0.2, -0.08, 0.07], "900 K": [-0.53, -0.35, -0.17, 0.04]}, "conductivity_mass_in_electron_masses": {"300 K": [2.5, 2.5, 2.5, 2.6], "600 K": [2.6, 2.6, 2.6, 2.8], "900 K": [2.9, 2.9, 2.9, 3.1]}, "seebeck_mass_in_electron_masses": {"300 K": [4.0, 4.0, 4.0, 3.4], "600 K": [3.3, 3.3, 3.3, 2.9], "900 K": [2.9, 2.9, 2.8, 2.6]}, "highest_power_factor_over_relaxation_time_1e10_W_per_m_K2_s": {"300 K": 13, "600 K": 22, "900 K": 29}, "doping_at_that_power_factor_per_cm3": {"300 K": 4e+20, "600 K": 7e+20, "900 K": 1e+21}, "seebeck_coefficient_at_that_power_factor_microvolt_per_K": {"300 K": 163, "600 K": 177, "900 K": 180}, "gap_of_these_bands_eV": 5.58}, "ground_state": {"method": "r²SCAN", "program": "dft", "energy_above_hull_meV_per_atom": 0, "magnetic_order": "none"}, "notes_on_the_results": {"notes": ["The bands are r²SCAN's, corrected by a fit to HSE06's own levels at 36 k-points. Near the edges the fit misses a point that is left out of it by about 2 meV, on average.", "The bands have a gap of 5.58 eV, against a gap of 4.50 eV in r²SCAN.", "Within 0.3 eV of their top, the valence bands have maxima at Γ (one valley), at Γ (one valley, 0.22 eV lower) and at a point near k = (0.12, −0.12, 0.23) (2 valleys, 0.27 eV lower). Here k is in the reciprocal axes of the conventional cell. Valleys with a barrier of under 15 meV between them count as one.", "These bands leave out spin–orbit coupling, which in so large a cell could need more than the 108 GiB of memory that we gave a run. It would change the coefficient wherever it splits or moves a band's edge. In the DFT code's r²SCAN, the bands have a gap of 4.49 eV with it, and a gap of 4.50 eV without.", "The values without an axis are for grains of all orientations side by side. In so low a symmetry the axes are the conductivity's principal ones, which are found anew at each doping and temperature. It can conduct under 5% as well along the third as it does at best, so the coefficient there is of little use."]}, "run_times": {"this_property": ["r²SCAN single point with band energies, 10 runs (48 atoms, 3×3×3 k-mesh): from 22 s (bands at 6 k-points) to 57 s (bands at 50 k-points) on 16 vCPUs, summing to 7.5 min.", "Gaussian-process model of a hybrid's correction to the bands, 3 runs: 2 to 4 s each on 4 vCPUs (AMD EPYC), summing to 10 s.", "HSE06 single point with band energies, 5 runs (48 atoms, 8 k-points, bands at 6 k-points, light settings): 49 to 80 s each on 32 vCPUs (AMD EPYC), summing to 5.0 min.", "BoltzTraP2, band interpolation and Boltzmann transport (48 atoms, 34 bands, 332 irreducible k-points): 9 s on 4 vCPUs (AMD EPYC).", "BoltzTraP2, band interpolation and search for valleys (48 atoms, 34 bands, 332 irreducible k-points): 3 s on 4 vCPUs (AMD EPYC).", "Together these used 4.7 vCPU-hours."]}}